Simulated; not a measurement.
{"formula": "LaCu2Zn5", "space_group": "Immm", "property": "electric field gradients and quadrupole couplings", "method": {"name": "r²SCAN", "program": "dft", "known_error": "In our tests on 74 crystals, 83 quadrupole couplings of various elements lay typically 10% from the measured ones, and within 25% four times in five, though small ones can be far off."}, "notes": ["The gradients are for atoms at rest. Vzz is the tensor's principal value of largest size. A coupling is the size of eQVzz/h, for the isotope's tabulated quadrupole moment Q (Stone, IAEA, INDC(NDS)-0833, 2021). A site's number counts its element's sites in the structure's order."], "caution": "Some of these results are doubtful; see the notes after them.", "values": {"sites": {"La": {"Vzz_1e21_V_per_m2": -10.3, "asymmetry": 0.97, "isotope": "139La", "quadrupole_coupling_size_MHz": 51.4, "highest_NQR_line_MHz": 9.91}, "Cu": {"Vzz_1e21_V_per_m2": -0.85, "asymmetry": 0.28, "Vzz_axis": "along c (towards a neighbouring Zn)", "isotope": "63Cu", "quadrupole_coupling_size_MHz": 4.52, "highest_NQR_line_MHz": 2.29}, "Zn1": {"Vzz_1e21_V_per_m2": -5.18, "asymmetry": 0.23, "isotope": "67Zn", "quadrupole_coupling_size_MHz": 15.3, "highest_NQR_line_MHz": 4.53}, "Zn2": {"Vzz_1e21_V_per_m2": -3.86, "asymmetry": 0.41, "isotope": "67Zn", "quadrupole_coupling_size_MHz": 11.4, "highest_NQR_line_MHz": 3.31}}}, "structure": {"cell": {"a": 4.018, "b": 7.06, "c": 9.488}, "sites": [["La", "2a", 0, 0, 0], ["Cu", "4j", 0.5, 0, 0.2503], ["Zn", "2d", 0.5, 0, 0.5], ["Zn", "8l", 0, 0.1829, 0.3512]], "relaxed_in": "r²SCAN", "starting_structure": "a calculated one from the Alexandria database"}, "ground_state": {"method": "r²SCAN", "program": "dft", "energy_above_hull_meV_per_atom": 69, "magnetic_order": "none"}, "notes_on_the_results": {"notes": ["By Löwdin's projections, Cu's d orbitals hold 9.79 electrons, and dxy + dx²−y² − (dxz + dyz)/2 − dz² is +0.02, with z along the axis of Vzz. These counts move charge from anions to cations, so they compare only between sites with like neighbours, and to about 0.03 electron. A positive imbalance makes Vzz more positive, but uneven p orbitals, which aren't counted, often outweigh it.", "At La, Zn1 and Zn2, a coarser mesh of k-points may change the gradient by up to a quarter, or by 0.04 × 10²¹ V/m² where it is small.", "Where the asymmetry is near 1, Vzz's sign and axis say little."]}, "run_times": {"this_property": ["r²SCAN single point with electric field gradients, 2 runs (8 atoms): 22 s (1,536 k-points) and 33 s (2,880 k-points) on 16 vCPUs (AMD EPYC).", "r²SCAN single point (8 atoms, 720 k-points): 54 s on 4 vCPUs (AMD EPYC).", "Together these used 18 vCPU-minutes."]}}